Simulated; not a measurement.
{"formula": "La3IrBr3", "space_group": "I4_132", "property": "relaxed structure and formation energy", "method": {"name": "r²SCAN+rVV10", "program": "dft"}, "notes": ["A learned potential took the relaxation's first steps, and DFT finished it. No distortion of lower symmetry was looked for, except any that an order of spins or orbitals brings, so the crystal may be unstable against one.", "In our tests the cohesive energies of 22 transition metals missed by 0.4 eV per atom on average, and a compound carries its elements' errors in proportion.", "The formation energy is relative to double hcp La, fcc Ir and solid Br₂.", "Its gap is called direct or indirect in the zone of the magnetic cell, which is twice as large as the crystal's primitive cell and folds its bands.", "The calculation leaves out spin–orbit coupling, which may narrow its gap.", "r²SCAN+rVV10 can choose the wrong magnetic order, or give one to a crystal that really has none."], "values": {"formation_energy_eV_per_atom": -1.705, "cohesive_energy_eV_per_atom": 5.24, "band_gap_eV": 0.18, "gap_is_direct": false, "least_direct_gap_eV": 0.34, "density_g_per_cm3": 6.27, "volume_Å3_per_atom": 32.1, "magnetic_order": "antiferromagnetic", "kind_of_order_is_decided_in_this_method": false, "net_moment_μB_per_formula_unit": 0.0, "dimensions_of_bonding": 3, "is_polar": false, "nearest_neighbours_Å": {"La–Ir": 2.87, "La–Br": 3.15}, "neighbours": {"La": "2 Ir at 2.87 Å (97° apart), 4 Br (2 at 3.15 and 2 at 3.23 Å) and 1 La at 3.79 Å", "Ir": "6 La at 2.87 Å [octahedron, angles 83 to 94°]", "Br": "4 La (2 at 3.15 and 2 at 3.23 Å)"}, "energy_above_hull_meV_per_atom": null}, "measured": ["Measured at an unlisted temperature: a = 12.174 Å (Steinberg et al., Inorganic Chemistry, 2012; COD 4330782). The relaxed volume is 0.4% smaller. In the measured cell, the relaxed fractional coordinates put every atom within 0.02 Å of its measured place.", "Measured: volume 32.22 Å³/atom (293 K, diffraction)."], "structure": {"cell": {"a": 12.159}, "sites": [["La", "24g", 0.125, 0.1102, 0.3602], ["Ir", "8a", 0.125, 0.125, 0.125], ["Br", "24h", 0.125, 0.383, 0.867]], "relaxed_in": "r²SCAN+rVV10", "before_relaxation": {"source": "a measured one from the Crystallography Open Database", "space_group": "I4_132", "cell": {"a": 12.174}, "sites": [["La", "24g", 0.125, 0.111, 0.361], ["Ir", "8a", 0.125, 0.125, 0.125], ["Br", "24h", 0.125, 0.3829, 0.8671]]}}, "notes_on_the_results": {"notes": ["The energy above the hull has no value, since the competing phases weren't searched for spins that no one atom holds, which could lower them too. Nor were the elements, so the formation energy may be too low.", "Through its 4 Br, La shares edges with 2 La, and corners with 8 La (La–Br–La 80 to 171°). That count leaves out Ir.", "The spin density's absolute value adds up to 1.39 μB per formula unit, and the moments within atomic spheres, without their signs, to 0.06. Before it's relaxed, this state lies 5.7 meV per atom below the one without spin, and 5.7 on a finer k-mesh. DFT often gives a crystal a spread spin that the real one lacks, so that spin, and any gap that it opens, may not be real.", "Its bands and formation energy have no values with spin–orbit coupling, since the run with it ended with other moments than the run without, which may or may not be the coupling's doing.", "A listed phase of this formula and space group, which may be the crystal itself, relaxes to a magnetic state that is too close in energy to rank, so the kind of order isn't decided."], "on_the_method": {"known_error": "On compounds with a large volume per atom in our tests, it missed measured formation enthalpies by 0.06 eV per atom and volumes by 1.7% on average. Its competing phases and elements may have used any of our builds. Put on one zero, their energies agreed within 0.13 meV per atom in nine of ten, but about one magnetic run in fifty ended in another state."}}, "run_times": {"relaxation_and_ground_state": ["The learned potential PET-MAD, first guess at the structure, which DFT may not use (28 atoms): 10 s on 4 vCPUs (AMD EPYC).", "r²SCAN+rVV10 single point, 14 runs: from 19 s to 6.6 min (both of those: 28 atoms, 32 k-points, spin-polarised, light settings) on 16 vCPUs (AMD EPYC), summing to 17 min.", "r²SCAN+rVV10 single point (28 atoms, 32 k-points, light settings): 32 s on 4 vCPUs (AMD EPYC).", "r²SCAN+rVV10 relaxation (28 atoms, 4×4×4 k-mesh, 5 steps): 34 s on 16 vCPUs (AMD EPYC).", "r²SCAN+rVV10 single point, 7 runs (56 atoms, spin-polarised): from 2.8 min to 15 min (both of those: 16 k-points, light settings) on 16 vCPUs (Intel Xeon), summing to 48 min.", "r²SCAN+rVV10 single point, 5 runs (28 atoms): from 3.0 min (256 k-points) to 32 min (32 k-points, spin-polarised, light settings) on 4 vCPUs (Intel Xeon), summing to 47 min.", "r²SCAN+rVV10 relaxation (56 atoms, 54 k-points, spin-polarised, 5 steps): 9.9 min on 16 vCPUs (Intel Xeon).", "r²SCAN+rVV10 single point with band energies, 3 runs (56 atoms, spin-polarised): from 3.0 min (2×2×2 k-mesh, bands at 10 k-points) to 15 min (54 k-points, bands at 26 k-points) on 16 vCPUs (Intel Xeon), summing to 26 min.", "r²SCAN+rVV10+SOC single point with band energies (56 atoms, 2×2×2 k-mesh, bands at 10 k-points): 3.9 h on 16 vCPUs (Intel Xeon).", "Together these used 93 vCPU-hours."]}}